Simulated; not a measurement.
{"formula": "CrIrTe4", "space_group": "C2/m", "property": "relaxed structure and formation energy", "method": {"name": "r²SCAN+rVV10", "program": "dft", "known_error": "On layered crystals in our tests, it missed measured formation enthalpies by 0.08 eV per atom and volumes by 1.9% on average. Its competing phases and elements may have used any of our builds. Put on one zero, their energies agreed within 0.13 meV per atom in nine of ten, but about one magnetic run in fifty ended in another state."}, "notes": ["A learned potential took the relaxation's first steps, and DFT finished it. No distortion of lower symmetry was looked for, except any that an order of spins or orbitals brings, so the crystal may be unstable against one.", "The values with spin–orbit coupling rest on a further run, with no atom moved and the spins started along c. All the others leave it out.", "The hull is built from a list of measured and predicted phases of these elements, in the same method. Most of those were relaxed by a learned potential and then loosely by DFT, which in a few left the potential's cell as it was.", "In our tests the cohesive energies of 22 transition metals missed by 0.4 eV per atom on average, and a compound carries its elements' errors in proportion.", "The states at the Fermi level are averaged over about 0.1 eV.", "A label such as Te1 counts that element's sites, in the structure's order.", "Our list of phases has no other structure of this formula, so none was compared.", "r²SCAN+rVV10 can give a metal moments that are too large, or that the real one lacks, and can choose the wrong order."], "values": {"formation_energy_eV_per_atom": -0.303, "energy_above_hull_meV_per_atom": 66, "cohesive_energy_eV_per_atom": 3.86, "band_gap_eV": 0.0, "states_at_fermi_level_per_eV_per_atom": 0.52, "unenhanced_sommerfeld_coefficient_mJ_per_K2_per_mol_of_atoms": 1.23, "density_g_per_cm3": 8.29, "volume_Å3_per_atom": 25.19, "magnetic_order": "antiferromagnetic", "kind_of_order_is_decided_in_this_method": true, "net_moment_μB_per_formula_unit": 0.0, "formation_energy_with_spin_orbit_eV_per_atom": -0.303, "band_gap_with_spin_orbit_eV": 0.0, "states_at_fermi_level_with_spin_orbit_per_eV_per_atom": 0.56, "dimensions_of_bonding": 2, "is_polar": false, "nearest_neighbours_Å": {"Ir–Te": 2.66, "Cr–Te": 2.7}, "neighbours": {"Cr": "6 Te (4 at 2.70 and 2 at 2.71 Å) [CrTe₆ octahedron, angles 86 to 94°]", "Ir": "6 Te (4 at 2.66 and 2 at 2.67 Å) [IrTe₆ octahedron, angles 85 to 95°]", "Te1": "2 Ir at 2.66 Å and 1 Cr at 2.71 Å", "Te2": "1 Ir at 2.67 Å and 2 Cr at 2.70 Å"}, "shortest_distances_of_other_pairs_Å": {"Cr–Ir": 3.88, "Cr–Cr": 3.94, "Ir–Ir": 3.94}, "lowest_mixture_of_other_formulas": [{"formula": "Cr5Te8", "space_group": "C2/m", "share_of_atoms": 0.433, "formation_energy_eV_per_atom": -0.442, "structure_is_from": "the Materials Project"}, {"formula": "IrTe2", "space_group": "C2/m", "share_of_atoms": 0.3, "formation_energy_eV_per_atom": -0.341, "structure_is_from": "the Materials Project"}, {"formula": "IrTe3", "space_group": "P2_1/c", "share_of_atoms": 0.267, "formation_energy_eV_per_atom": -0.284, "structure_is_by_analogy": true}], "energy_above_that_mixture_meV_per_atom": 66}, "structure": {"cell": {"a": 13.281, "b": 3.938, "c": 6.677, "beta": 120.06}, "sites": [["Cr", "2a", 0, 0, 0], ["Ir", "2d", 0, 0.5, 0.5], ["Te", "4i", 0.126, 0, 0.4677], ["Te", "4i", 0.3713, 0, 0.0385]], "relaxed_in": "r²SCAN+rVV10", "before_relaxation": {"source": "a calculated one from the Alexandria database", "space_group": "C2/m", "cell": {"a": 13.568, "b": 3.94, "c": 6.671, "beta": 119.4}, "sites": [["Cr", "2a", 0, 0, 0], ["Ir", "2d", 0, 0.5, 0.5], ["Te", "4i", 0.1246, 0, 0.4643], ["Te", "4i", 0.3733, 0, 0.0381]]}}, "notes_on_the_results": {"notes": ["Through its 6 Te, Cr shares edges with 2 Cr and 4 Ir. Through its 6 Te, Ir shares edges with 4 Cr and 2 Ir.", "The strongest bonds, judged by their lengths, form layers, and the shortest contact between those is Te–Te at 3.56 Å.", "The formation energy is relative to antiferromagnetic bcc Cr, fcc Ir and trigonal Te."]}, "run_times": {"relaxation_and_ground_state": ["The learned potential PET-OMat, first guess at the structure, which DFT may not use (6 atoms): 7 s on 4 vCPUs (Intel Xeon).", "r²SCAN+rVV10 single point, 2 runs (6 atoms): 11 s (60 k-points, spin-polarised) and 11 s (288 k-points, light settings) on 4 vCPUs (AMD EPYC).", "r²SCAN+rVV10 single point, 9 runs (spin-polarised, light settings): from 7 s (6 atoms, 288 k-points) to 34 s (24 atoms, 100 k-points) on 16 vCPUs (AMD EPYC), summing to 2.5 min.", "r²SCAN+rVV10 relaxation, 7 runs (spin-polarised): from 22 s (6 atoms, 240 k-points, 7 steps) to 2.1 min (24 atoms, 192 k-points, 5 steps) on 16 vCPUs (AMD EPYC), summing to 6.7 min.", "r²SCAN+rVV10 single point with band energies (12 atoms, 384 k-points, bands at 211 k-points, spin-polarised): 47 s on 16 vCPUs (AMD EPYC).", "r²SCAN+rVV10 single point with density of states (12 atoms, 72 k-points, 576-point k-mesh for the density of states, spin-polarised): 27 s on 16 vCPUs (AMD EPYC).", "r²SCAN+rVV10+SOC single point with density of states (12 atoms, 72 k-points, 576-point k-mesh for the density of states): 90 s on 16 vCPUs (AMD EPYC).", "Together these used 3.2 vCPU-hours."]}}